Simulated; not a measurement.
{"formula": "ScTiAu6", "space_group": "Pmm2", "property": "magnetic ground state among collinear orders", "method": {"name": "r²SCAN", "program": "dft", "known_error": "On metals with no moment on V to Ni or in an f shell in our tests, it told rightly whether a magnet has a net moment or is an antiferromagnet in 4 of 7, gave moments to 7 of 18 that have no magnetic order, and made weak magnets' moments several times too large. Its competing phases and elements may have used any of our builds. Put on one zero, their energies agreed within 0.13 meV per atom in nine of ten, but about one magnetic run in fifty ended in another state."}, "notes": ["The moments are spins alone, and a site's is that within a sphere whose radius is about 0.4 of its atom's shortest bond.", "The values with spin–orbit coupling rest on a further run, with no atom moved and the spins started along c. All the others leave it out.", "r²SCAN can give a metal moments that are too large, or that the real one lacks, and can choose the wrong order."], "caution": "Some of these results are doubtful; see the notes after them.", "values": {"magnetic_order": "ferromagnetic", "kind_of_order_is_decided_in_this_method": false, "net_moment_μB_per_formula_unit": 0.59, "magnetisation_T": 0.049, "site_moments_μB": {"Ti": 0.49}, "spin_polarisation_at_fermi_level_percent": -13, "with_spin_orbit": {"sizes_of_spin_moments_μB": {"Ti": 0.45}, "net_spin_moment_μB_per_formula_unit": 0.54}, "without_it_on_the_same_k_points": {"sizes_of_spin_moments_μB": {"Ti": 0.47}, "net_spin_moment_μB_per_formula_unit": 0.57}, "list_of_orders": [{"order": "parallel spins", "energy_meV_per_magnetic_atom": 0}, {"order": "spins opposed in all of the Ti–Ti pairs at 4.80 Å, all at 4.95 Å and none at 5.87 Å", "energy_meV_per_magnetic_atom": 3.4}, {"order": "spins opposed in all of the Ti–Ti pairs at 4.80 Å, none at 4.95 Å and none at 5.87 Å", "energy_meV_per_magnetic_atom": 5.2}, {"order": "spins opposed in none of the Ti–Ti pairs at 4.80 Å, all at 4.95 Å and none at 5.87 Å", "energy_meV_per_magnetic_atom": 7.1}]}, "structure": {"cell": {"a": 4.798, "b": 5.866, "c": 4.949}, "sites": [["Sc", "1a", 0, 0, 0], ["Ti", "1d", 0.5, 0.5, 0.3109], ["Au", "1b", 0, 0.5, 0.0097], ["Au", "1c", 0.5, 0, 0.3155], ["Au", "2g", 0, 0.2554, 0.496], ["Au", "2h", 0.5, 0.255, 0.8195]], "relaxed_in": "r²SCAN", "starting_structure": "a calculated one from the Open Quantum Materials Database"}, "ground_state": {"method": "r²SCAN", "program": "dft", "energy_above_hull_meV_per_atom": 27}, "notes_on_the_results": {"notes": ["By their coarse meshes of k-points, the list's energies can be several meV off.", "The polarisation is averaged over about 0.1 eV, and is negative since it favours the minority spin.", "The magnetic order is undecided, since the lowest states are too close to rank with confidence. One of them has opposed spins and no net moment, and the values are for another.", "This is the lowest state found from ten collinear starts. The list's distances and energies, per Ti, are from rougher runs with fewer k-points, on the structure relaxed from parallel spins. With the two compared states relaxed and with the full k-points, the best other state lies 0.8 meV per Ti higher. The list leaves out further states, from +18.1 up."]}}